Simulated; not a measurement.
{"formula": "Cs3Bi2Br6Cl3", "space_group": "P-3m1", "property": "band gap", "method": {"name": "HSE06, without phonons or spin–orbit coupling, but for the values that name the coupling", "program": "dft", "known_error": "In our tests on 56 compounds of Tl, Pb or Bi, HSE06 without spin–orbit coupling missed the measured gap by 0.5 eV on average, and was usually too wide."}, "notes": ["HSE06's band edges were sought on its k-mesh, at points where the ground state's bands lie at or near their edges, and where its own levels pointed to a narrower gap. So a place that symmetry doesn't fix is usually taken from those bands, and is only rough.", "The change that spin–orbit coupling makes to the gap is from HSE06 made self-consistent with it.", "In our tests on 16 gaps under 4 eV, HSE06 with the coupling was 0.2 eV narrower than measured on average, and it can be 1 eV narrower in an ionic crystal.", "Coordinates of k are in the reciprocal axes of the conventional cell."], "structure": {"cell": {"a": 7.783, "c": 9.575}, "sites": [["Cs", "1a", 0, 0, 0], ["Cs", "2d", "1/3", "2/3", 0.3312], ["Bi", "2d", "1/3", "2/3", 0.8184], ["Br", "6i", 0.1632, 0.8368, 0.664], ["Cl", "3e", 0.5, 0, 0]], "relaxed_in": "r²SCAN+rVV10", "starting_structure": "a calculated one, made by putting other elements into a structure from the Materials Project or the Crystallography Open Database and relaxing it with the learned potential PET-OMat"}, "values": {"band_gap_eV": 3.32, "gap_type": "indirect, but nearly direct", "valence_top_at": "near k = (0.09, 0.09, 0)", "conduction_bottom_at": "Γ", "least_direct_gap_eV": 3.34, "least_direct_gap_at": "Γ", "band_gap_with_spin_orbit_eV": 2.41, "gap_type_with_spin_orbit": "indirect", "least_direct_gap_with_spin_orbit_eV": 2.57}, "ground_state": {"method": "r²SCAN+rVV10", "program": "dft", "energy_above_hull_meV_per_atom": 0, "band_gap_eV": 2.91, "band_gap_with_spin_orbit_eV": 2.04, "magnetic_order": "none"}, "notes_on_the_results": {"notes": ["At their nearest, the two edges' k-points lie 0.14 Å⁻¹ apart."]}, "run_times": {"this_property": ["HSE06 single point with band energies, 2 runs (14 atoms): 10 s (9 k-points, bands at 2 k-points) and 19 s (18 k-points, bands at 4 k-points) on 16 vCPUs (AMD EPYC).", "HSE06+SOC single point with band energies (14 atoms, 9 k-points, bands at 2 k-points): 1.9 min on 32 vCPUs (Intel Xeon).", "Together these used 69 vCPU-minutes."]}}